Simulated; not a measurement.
{"formula": "PbAlO(BO3)", "space_group": "Pnma", "property": "a first look at the mean thermal expansion and, from orthorhombic up, each axis's", "method": {"name": "quasi-harmonic phonons in a learned potential, starting from the crystal as relaxed in r²SCAN", "program": "the learned potential PET-OMat", "settings": {"potential": "PET-OMat"}, "in_general": "The potential, not DFT, relaxes the crystal, whose phonons are calculated with it pulled and pushed. Grüneisen's relation gives the expansion, at the volume of 0 K. A potential's phonons can change erratically with strain. Which axis expands most is often wrong. The potential gives the forces and stresses. Our own scripts relax the crystal and take its compliance and force constants by finite differences, phonopy interpolates those, and the scripts sum over the modes."}, "caution": "Some of these results are doubtful; see the notes after them.", "values": {"mean_linear_thermal_expansion_at_300_K_by_a_learned_potential_in_10⁻⁶/K": null, "mean_linear_thermal_expansion_from_300_to_1000_K_by_a_learned_potential_in_10⁻⁶/K": null, "mean_Grüneisen_parameter_at_300_K_by_a_learned_potential": null, "thermal_pressure_coefficient_at_300_K_by_a_learned_potential_in_MPa/K": null, "Reuss_bulk_modulus_at_300_K_by_a_learned_potential_in_GPa": null, "heat_capacity_at_constant_pressure_at_300_K_by_a_learned_potential_in_J/(K·mol_of_atoms)": null, "thermal_expansion_along_a_at_300_K_by_a_learned_potential_in_10⁻⁶/K": null, "thermal_expansion_along_b_at_300_K_by_a_learned_potential_in_10⁻⁶/K": null, "thermal_expansion_along_c_at_300_K_by_a_learned_potential_in_10⁻⁶/K": null}, "structure": {"cell": {"a": 7.026, "b": 5.747, "c": 8.044}, "sites": [["Pb", "4c", 0.0688, 0.25, 0.362], ["Al", "4a", 0, 0, 0], ["B", "4c", 0.271, 0.25, 0.7571], ["O", "4c", 0.1642, 0.25, 0.9005], ["O", "4c", 0.4022, 0.25, 0.3888], ["O", "8d", 0.1729, 0.5437, 0.1842]], "relaxed_in": "r²SCAN", "starting_structure": "a measured one from the Crystallography Open Database"}, "notes_on_the_results": {"notes": ["Thermal expansion, quasi-harmonic to first order, in the learned potential PET-OMat, which learned PBE: not settled, since on a structure that the potential relaxed and DFT didn't, the crystal's phonons, averaged over its pulls and pushes, have an imaginary mode of 46i cm⁻¹ at q = (0.25, 0.05, 0.06), which has 71% of its kinetic energy on Pb. It may be unstable, or turn so under a slight strain, but a potential can also invent such a mode. Here q is in the reciprocal axes of the conventional cell."]}, "run_times": {"this_calculation": ["The learned potential PET-OMat, relaxation (28 atoms): 11 s on 4 vCPUs (Intel Xeon).", "The learned potential PET-OMat, relaxation, and quasi-harmonic phonons in supercells (28-atom unit cell): 6.3 min on 4 vCPUs (Intel Xeon).", "Together these used 26 vCPU-minutes."]}}